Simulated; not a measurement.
{"defect": "Al in place of In", "place": "0.1 Å into the amorphous Al₂O₃ from interface 1, amorphous In₃GaZn₂O₈ under amorphous Al₂O₃", "stack": "amorphous Al₂O₃ on amorphous In₃GaZn₂O₈", "series": ["Al on the In site of amorphous In₃GaZn₂O₈ in a stack of amorphous Al₂O₃ on amorphous In₃GaZn₂O₈, by its depth at interface 1, amorphous In₃GaZn₂O₈ under amorphous Al₂O₃"], "model": "The clean cell has 270 atoms and is 11.0 × 11.0 Å in the plane. It repeats 15 Å of amorphous In₃GaZn₂O₈ and 12 Å of amorphous Al₂O₃, with no vacuum. The periodic stack has 15 Å of amorphous In₃GaZn₂O₈ and 12 Å of amorphous Al₂O₃, with two abrupt interfaces and no hydrogen. Both glasses were melted and quenched together, with walls to keep their cations from mixing, on the learned potential NEP89, and then annealed on the learned potential PET-MAD, while a restraint kept the layers from polarising along the normal. This one was chosen from 8 that r²SCAN relaxed, by their energies, gaps, built-in fields and odd coordinations. It was quenched as InGaZnO₄, and In then replaced half of the Ga, evenly in depth and on the sites with more neighbours. r²SCAN aged it by keeping whichever of 882 local disturbances lowered it, and relaxed its atoms and its period at a fixed area. The glass rearranged on that replacement, with atoms moving by up to 2.1 Å, so a site may have other neighbours than in the InGaZnO₄ stack. It is one model of many possible local structures.", "method": "Plane-wave PAW DFT in our DFT code, with waves that fade out about a cutoff of 510 eV and end at 561, the one k-point (¼, ¼, ¼) and 0.01 eV of Gaussian smearing. The meta-GGA r²SCAN and the screened hybrid HSE06 each relaxed all the atoms, at a fixed lattice. The learned potential PET-MAD, which knows no charge, relaxed 42 starts near this site and proposed 13 forms. Rough neutral single points, and then the relaxed states' orbitals, suggested which charges could be stable with the Fermi level between about -0.1 and 3.9 eV on HSE06's scale below. No charge past ±4 was tried, nor past ±2 in a cell that differs from the clean one only by an O atom or an added H. r²SCAN relaxed the likeliest forms, and some that were built by rule, with the charge +2, +1, 0 or −1. In each charge that it held, it also relaxed any new form among the lowest two that another learned potential found from those forms and 32 or more distortions. That search had two rounds, whose starts and forms are counted together, repeats included. The second had more and other distortions, and handed up to twice as many forms to r²SCAN. HSE06 relaxed the lowest of them and further starts, with the charge +2, +1, 0 or −1. Each charge's lowest state was then solved again, in every functional, with a free spin and a search for lower electronic states. A charge counts only if it stays at the defect. Its periodic images are removed by this study's own solution of Komsa and Pasquarello's model, with a Gaussian charge and a fitted dipole between layers of calculated permittivity, lined up at the far atoms. As a check, HSE06 relaxed each state again in a cell of twice the area, without that search. A layer's band edges are calculated apart, in the same functional on a k-mesh, and lined up by the potential at its inner atoms. They are the bulk material's, and lack a thin layer's confinement, though a monolayer's are those of the lone sheet. A crystal's have r²SCAN's shift from spin–orbit coupling, which nothing else has, and a glass's lie in the tails of its bands. No energy has vibrations or temperature.", "known_errors": "Against 10 measured levels of dangling bonds at Si and SiC under SiO₂, HSE06 was 0.58 eV off on average (28% of the gap). That failed our check, as it did no better between like cases than predicting no change. On Si its +1/0 levels were on average 0.31 eV too low (28%), and its 0/−1 levels 0.13 eV too high (12%). On SiC those of a C adatom over a second-layer C, which may not be the measured centre, were 2.01 eV too high (62%). Against 46 measured levels of main-group defects in bulk crystals, placed in the middle of such stacks' channels, HSE06 gave a value for 43, and was 0.13 eV off on average (7% of the gap). That missed our marks, but beat predicting no change between like cases. Against 24 measured levels of transition metals placed likewise, HSE06 was 0.18 eV off on average (13% of the gap). That passed our check. Against 9 measured levels in insulators, which are less surely assigned, HSE06 gave a value for 7, and was 0.54 eV off on average (8% of the insulator's calculated gap), mostly too low. That missed our marks, but beat predicting no change between like cases. Against 36 measured valence offsets at insulators, HSE06 was 0.73 eV off on average (36% of their size), mostly too low. That missed our marks, but beat predicting no change between like cases. HSE06's isotropic hyperfine couplings were a median of 22% from 9 measured ones. That missed our marks, but beat predicting no change between like cases. A 4×4 k-mesh moved r²SCAN's formation energies of seven defects by up to 0.03 eV (about 1%) in a stack on Si that is 12 Å wide, and a Si vacancy's by 0.18 eV (about 5%) in one of 11 Å. The search for forms had one round unless the method says two, and it can miss a lower one, above all in a glass. After one round, a harder search put some charge over 0.1 eV lower in r²SCAN in 18 of 70 random defects, by 0.55 eV on average (19% of those formation energies) and up to 1.3. After two, a third round did so in 8 of 50 others, by 0.47 eV on average (23% of those formation energies) and up to 1.0. A state with fewer than two unpaired electrons had our DFT code's light search for lower electronic states, and its standard one lowered none of 180 such states. In 139 defects, VASP's r²SCAN levels on the same structures differed by 0.02 eV on average (0.8% of the first layer's HSE06 gap).", "notes": ["In HSE06's charge +2 the stack's own anions have bonded to each other (O84–O138), which takes two holes. A level that makes such a bond may be the stack's own, and the search reaches it beside only some defects.", "The defect may have further levels in its own layer's wider gap, since a charge whose orbital lies in the bands of amorphous In₃GaZn₂O₈ can't be kept on it here.", "A level within about 1 eV of an edge of amorphous Al₂O₃ may be that of a carrier which the glass traps by itself, beside the defect.", "In HSE06 the valence band of amorphous Al₂O₃ reaches into the gap of amorphous In₃GaZn₂O₈, to 0.17 eV, so a level or a Fermi level under that lies in that band.", "In the cell of twice the area, the stack rearranged far from the defect in charge +1, so that gives no check."], "conventions": "Edges, levels and orbitals count from each functional's own valence edge of amorphous In₃GaZn₂O₈, where that layer comes nearest to the defect. A formation energy has the Fermi level there, and exchanges atoms with fcc Al and tetragonal In. A solid element has its r²SCAN structure, a dense k-mesh, and no spin unless it's Cr, Mn, Fe, Co or Ni. A hybrid's energy for a metal is a doubtful zero, as the program often warned there of an unstable state, and its search lowered Co and Ni by 0.1 to 0.3 eV an atom. Atoms keep their numbers in the clean stack. The near atoms' places count from the defect's centre, with z across the layers. Each is at its periodic image nearest that, so a bond may cross the cell's edge. An IAO charge is an atom's charge in our DFT code's intrinsic atomic orbitals. A distortion includes any shift of whole layers against each other, which so small a cell can exaggerate.", "the_site_in_the_clean_stack_in_HSE06": {"atoms": [{"atom": "In14", "bonds_angstrom": ["O 2.078", "O 2.094", "O 2.121", "O 2.183", "O 2.236"], "iao_charge": 1.23}]}, "band_edges_eV": {"HSE06": {"amorphous In₃GaZn₂O₈": {"valence": 0.0, "conduction": 2.26}, "amorphous Al₂O₃": {"valence": 0.17, "conduction": 5.61}}, "HISS": {"amorphous In₃GaZn₂O₈": {"valence": 0.0, "conduction": 3.19}, "amorphous Al₂O₃": {"valence": 0.08, "conduction": 6.59}}, "TASK": {"amorphous In₃GaZn₂O₈": {"valence": 0.0, "conduction": 2.07}, "amorphous Al₂O₃": {"valence": 0.05, "conduction": 6.17}}, "r²SCAN": {"amorphous In₃GaZn₂O₈": {"valence": 0.0, "conduction": 1.18}, "amorphous Al₂O₃": {"valence": 0.16, "conduction": 4.53}}}, "lowest held charges as the Fermi level rises through the gap of amorphous In₃GaZn₂O₈": {"HSE06": ["+2", "0"], "HISS": ["+2", "0"], "TASK": ["0"], "r²SCAN": ["+2", "0"]}, "charge_transition_levels": [{"charges": "+2/+1", "eV": {"HSE06": 1.26, "HISS": 1.81, "TASK": -0.2, "r²SCAN": 0.08}, "against amorphous In₃GaZn₂O₈": {"in the gap": ["HSE06", "HISS", "r²SCAN"], "under the valence edge": ["TASK"]}, "in_HSE06": {"both_charges_can_be_the_lowest": false, "note": "The two charges differ in their bonds, so the distortion and any relaxation energy include that rebonding, which may have a barrier.", "from the edges of amorphous In₃GaZn₂O₈, eV": {"over_valence": 1.26, "under_conduction": 1.01}, "from the edges of amorphous Al₂O₃, eV": {"over_valence": 1.08, "under_conduction": 4.35}}}, {"charges": "+2/0", "eV": {"HSE06": 1.02, "HISS": 1.51, "TASK": -0.23, "r²SCAN": 0.05}, "against amorphous In₃GaZn₂O₈": {"in the gap": ["HSE06", "HISS", "r²SCAN"], "under the valence edge": ["TASK"]}, "in_HSE06": {"both_charges_can_be_the_lowest": true, "mass_weighted_distortion_angstrom_root_u": 14.2, "note": "The two charges differ in their bonds, so the distortion and any relaxation energy include that rebonding, which may have a barrier.", "from the edges of amorphous In₃GaZn₂O₈, eV": {"over_valence": 1.02, "under_conduction": 1.25}, "from the edges of amorphous Al₂O₃, eV": {"over_valence": 0.85, "under_conduction": 4.59}, "eV in a cell of twice the area": 1.0}}, {"charges": "+1/0", "eV": {"HSE06": 0.78, "HISS": 1.2, "TASK": -0.26, "r²SCAN": 0.01}, "against amorphous In₃GaZn₂O₈": {"in the gap": ["HSE06", "HISS", "r²SCAN"], "under the valence edge": ["TASK"]}, "in_HSE06": {"both_charges_can_be_the_lowest": false, "note": "The two charges differ in their bonds, so the distortion and any relaxation energy include that rebonding, which may have a barrier.", "from the edges of amorphous In₃GaZn₂O₈, eV": {"over_valence": 0.78, "under_conduction": 1.48}, "from the edges of amorphous Al₂O₃, eV": {"over_valence": 0.61, "under_conduction": 4.83}, "at the fixed atoms of charge +1": {"vertical_level_eV": 2.39, "relaxation_energy_eV": 1.62}}}], "U = E(q+1) + E(q−1) − 2E(q), in eV, by q": {"+1": {"HSE06": -0.48, "HISS": -0.61, "TASK": -0.06, "r²SCAN": -0.07}}, "charge_states": [{"charge": "+2", "formation_energy_eV": {"HSE06": -5.59, "HISS": -6.65, "r²SCAN": -3.38}, "in_HSE06": {"net_spin_moment_mu_B": 0, "atoms": [{"atom": "Al271", "bonds_angstrom": {"O264": 1.758, "O260": 1.821, "O84": 1.842, "O115": 1.882, "O138": 1.911}, "iao_charge": 1.33}, {"atom": "Ga7", "bonds_angstrom": {"O225": 1.831, "O102": 1.876, "O119": 1.896, "O117": 1.915}, "bond_angles_degrees": [88.3, 99.4, 102.4, 103.5, 126.4, 141.2], "iao_charge": 1.15, "iao_charge_in_the_clean_stack": 1.14}, {"atom": "O84", "bonds_angstrom": {"O138": 1.478, "Al271": 1.842, "Zn59": 2.039}, "bond_angles_degrees": [69.3, 100.1, 152.4], "iao_charge": -0.56, "iao_charge_in_the_clean_stack": -0.94}, {"atom": "In29", "bonds_angstrom": {"O64": 2.099, "O261": 2.102, "O110": 2.112, "O263": 2.173, "O245": 2.204}, "iao_charge": 1.18, "iao_charge_in_the_clean_stack": 1.17}, {"atom": "O104", "bonds_angstrom": {"In38": 2.1, "Zn44": 2.155, "In10": 2.17}, "bond_angles_degrees": [96.4, 96.5, 116.9], "iao_charge": -0.98, "iao_charge_in_the_clean_stack": -0.91}, {"atom": "In31", "bonds_angstrom": {"O130": 1.972, "O70": 2.013, "O112": 2.128, "O206": 2.191}, "bond_angles_degrees": [86.0, 94.3, 101.0, 102.8, 108.9, 153.7], "iao_charge": 1.26, "iao_charge_in_the_clean_stack": 1.25}, {"atom": "O117", "bonds_angstrom": {"Ga8": 1.868, "Ga7": 1.915, "In25": 2.252}, "bond_angles_degrees": [96.2, 105.9, 107.8], "iao_charge": -0.79, "iao_charge_in_the_clean_stack": -0.82}], "new_bonds_angstrom": {"Ga7–O117": 1.92, "Zn44–O104": 2.15, "O84–O138": 1.48, "O84–Al271": 1.84, "O115–Al271": 1.88, "O138–Al271": 1.91, "O260–Al271": 1.82, "O264–Al271": 1.76}, "broken_bonds_angstrom": {"Ga7–O84": 3.56, "In29–O104": 2.72, "In31–O117": 2.95}, "largest_move_of_a_host_atom_angstrom": {"within 5 Å": 1.14, "beyond": 0.57}, "included_correction_for_periodic_images_eV": 0.17, "near_atoms_angstrom": {"Al271": [-0.14, 0.15, 0.24], "O84": [0.6, -0.64, -1.25], "O138": [-0.75, -0.12, -1.55], "O264": [-0.64, 1.83, 0.08], "O260": [-1.37, -0.77, 1.22], "O115": [0.94, 0.05, 1.77], "O225": [2.37, 1.53, 0.19], "Al157": [-0.49, -0.2, 2.84], "O62": [0.29, -2.83, 0.71], "Zn44": [-1.21, 1.81, -2.1], "Al146": [2.7, 0.5, 1.56], "Al178": [-0.84, 2.58, 1.65], "Al192": [-1.22, -2.62, 1.72], "O262": [-1.52, 1.36, 2.73], "Al182": [1.95, -2.53, 1.3], "Zn59": [0.72, -2.14, -2.62], "Ga7": [3.41, 1.54, -1.32], "In25": [2.19, 3.63, 0.63], "O102": [2.83, 1.19, -3.07], "O112": [1.06, -3.88, -2.04], "O104": [-0.85, 1.6, -4.21], "O119": [4.64, 0.14, -0.98], "In38": [-0.4, -0.33, -4.91], "O117": [3.28, 3.45, -1.33], "O70": [1.04, 4.28, -3.85], "In10": [-2.93, 1.6, -4.82], "In31": [2.25, -5.35, -3.0], "O130": [3.93, -4.76, -2.16], "Ga8": [5.02, 4.08, -1.07], "O110": [0.26, 0.39, -6.71], "O245": [-0.99, 4.23, -5.73], "In29": [-0.49, 2.37, -6.79], "O261": [1.4, 3.16, -6.33], "O206": [2.5, -4.54, -5.02], "O263": [-2.58, 1.84, -7.06], "O64": [-0.63, 3.07, -8.76]}}, "change of HSE06's formation energy in a cell of twice the area, eV": 0.02, "higher_forms_without_the_electronic_search": {"r²SCAN": [{"eV_higher": 0.36, "net_spin_moment_mu_B": 0, "new_bonds_angstrom": {"In3–O260": 2.09, "Ga7–O117": 1.88, "Ga8–O130": 2.16, "Zn44–O104": 2.07, "Zn59–O138": 1.98, "O84–Al157": 1.94, "O84–Al180": 1.99, "O84–Al192": 1.93, "O84–Al271": 1.81, "O115–Al271": 1.88, "O138–Al271": 1.75, "Al169–O268": 2.09, "O260–O268": 1.48, "O264–Al271": 1.77}, "broken_bonds_angstrom": {"In3–O268": 2.61, "Ga7–O84": 5.88, "In29–O104": 3.03, "In31–O117": 2.93, "In40–O130": 2.74, "Zn44–O138": 2.72, "Zn59–O84": 4.47, "Al157–O260": 4.65, "Al180–O268": 2.79, "Al192–O260": 3.42}}, {"eV_higher": 0.42, "net_spin_moment_mu_B": 0, "new_bonds_angstrom": {"Ga7–O117": 1.92, "Zn44–O104": 2.19, "Zn59–O138": 2.05, "O62–O84": 1.47, "O84–Al182": 1.8, "O84–Al271": 1.98, "O115–Al271": 1.98, "O138–Al271": 1.81, "O260–Al271": 1.83, "O264–Al271": 1.8}, "broken_bonds_angstrom": {"Ga7–O84": 4.58, "In29–O104": 2.65, "In31–O117": 2.99, "Zn59–O84": 2.82, "O62–Al182": 2.51}}, {"eV_higher": 0.7, "net_spin_moment_mu_B": 0, "new_bonds_angstrom": {"Ga7–O117": 1.92, "Zn44–O104": 2.06, "Zn59–O138": 2.01, "O84–O115": 1.49, "O84–Al182": 2.0, "O84–Al271": 1.8, "O138–Al271": 1.72, "O260–Al271": 1.77, "O264–Al271": 1.74}, "broken_bonds_angstrom": {"Ga7–O84": 3.9, "In29–O104": 2.75, "In31–O117": 3.0, "Zn44–O138": 2.51, "Zn59–O84": 3.76}}]}}, {"charge": "+1", "formation_energy_eV": {"HSE06": -4.33, "HISS": -4.83, "r²SCAN": -3.3}, "in_HSE06": {"net_spin_moment_mu_B": 1, "atoms": [{"atom": "Al271", "bonds_angstrom": {"O264": 1.8, "O138": 1.837, "O260": 1.866, "O84": 1.926, "O115": 1.975}, "iao_charge": 1.26}, {"atom": "O84", "bonds_angstrom": {"Al271": 1.926, "Al182": 1.946, "Zn59": 2.254}, "bond_angles_degrees": [98.7, 109.4, 126.9], "iao_charge": -0.58, "iao_charge_in_the_clean_stack": -0.94}, {"atom": "Ga7", "bonds_angstrom": {"O225": 1.83, "O102": 1.881, "O119": 1.883, "O117": 1.904}, "bond_angles_degrees": [88.6, 98.2, 103.5, 104.8, 125.3, 140.2], "iao_charge": 1.14, "iao_charge_in_the_clean_stack": 1.14}, {"atom": "In29", "bonds_angstrom": {"O261": 2.111, "O64": 2.117, "O110": 2.118, "O263": 2.179, "O245": 2.203}, "iao_charge": 1.18, "iao_charge_in_the_clean_stack": 1.17}, {"atom": "O104", "bonds_angstrom": {"In38": 2.098, "In10": 2.165}, "bond_angles_degrees": [96.0], "iao_charge": -0.96, "iao_charge_in_the_clean_stack": -0.91}, {"atom": "In31", "bonds_angstrom": {"O130": 1.981, "O70": 2.03, "O112": 2.088, "O206": 2.168}, "bond_angles_degrees": [85.0, 98.2, 99.4, 109.9, 114.9, 143.1], "iao_charge": 1.25, "iao_charge_in_the_clean_stack": 1.25}, {"atom": "O117", "bonds_angstrom": {"Ga8": 1.859, "Ga7": 1.904, "In25": 2.229}, "bond_angles_degrees": [96.9, 107.1, 108.5], "iao_charge": -0.8, "iao_charge_in_the_clean_stack": -0.82}], "new_bonds_angstrom": {"Ga7–O117": 1.9, "Zn59–O138": 2.05, "O84–Al182": 1.95, "O84–Al271": 1.93, "O115–Al271": 1.98, "O138–Al271": 1.84, "O260–Al271": 1.87, "O264–Al271": 1.8}, "broken_bonds_angstrom": {"Ga7–O84": 3.54, "In29–O104": 2.6, "In31–O117": 3.19}, "largest_move_of_a_host_atom_angstrom": {"within 5 Å": 1.12, "beyond": 0.63}, "hirshfeld_spins": {"O84": 0.7, "O113": 0.12}, "hyperfine_couplings_MHz": [{"atom": "O84", "isotope": "O-17", "isotropic": -46.8, "principal_values": [-286.3, 72.5, 73.3]}, {"atom": "O113", "isotope": "O-17", "isotropic": -21.7, "principal_values": [-68.7, 1.7, 1.9]}, {"atom": "O138", "isotope": "O-17", "isotropic": -14.7, "principal_values": [-40.3, -2.0, -1.8]}, {"atom": "Zn59", "isotope": "Zn-67", "isotropic": -28.1, "principal_values": [-31.7, -28.0, -24.6]}], "localised_orbitals": [{"eV": 1.82, "spin": "down", "filling": 0.0, "share_on_the_near_atoms": 0.94, "largest_shares": {"O84": 0.64, "O113": 0.12}}], "included_correction_for_periodic_images_eV": 0.02, "near_atoms_angstrom": {"Al271": [0.0, -0.04, 0.17], "O138": [-0.53, -0.38, -1.55], "O264": [-0.56, 1.66, 0.05], "O84": [1.42, -1.24, -0.34], "O260": [-1.32, -0.82, 1.23], "O115": [0.99, 0.05, 1.88], "Zn44": [-1.11, 1.6, -1.98], "O225": [2.4, 1.51, 0.23], "Al157": [-0.48, -0.21, 2.84], "Al178": [-0.8, 2.49, 1.59], "Zn59": [0.64, -1.86, -2.36], "O62": [0.15, -3.03, 0.82], "Al146": [2.73, 0.51, 1.64], "Al182": [1.85, -2.41, 1.16], "O262": [-1.5, 1.35, 2.73], "Al192": [-1.29, -2.65, 1.79], "Ga7": [3.44, 1.51, -1.28], "O102": [2.81, 1.18, -3.03], "In25": [2.21, 3.64, 0.61], "O112": [0.93, -3.73, -1.98], "O104": [-0.79, 1.58, -4.28], "O119": [4.69, 0.14, -0.95], "O117": [3.32, 3.41, -1.31], "In38": [-0.38, -0.38, -4.92], "In10": [-2.9, 1.55, -4.79], "O70": [1.05, 4.33, -3.83], "In31": [2.1, -5.16, -2.97], "O130": [3.85, -4.7, -2.16], "Ga8": [5.04, 4.07, -1.07], "O110": [0.25, 0.34, -6.74], "In29": [-0.47, 2.33, -6.74], "O261": [1.42, 3.15, -6.29], "O245": [-0.98, 4.22, -5.72], "O206": [2.48, -4.52, -5.0], "O263": [-2.57, 1.82, -7.07], "O64": [-0.6, 3.06, -8.73]}}, "higher_forms_without_the_electronic_search": {"HSE06": [{"eV_higher": 0.08, "net_spin_moment_mu_B": 1, "new_bonds_angstrom": {"Ga7–O117": 1.92, "O84–Al271": 1.83, "O115–Al271": 1.98, "O138–Al271": 1.85, "O260–Al271": 1.87, "O264–Al271": 1.8}, "broken_bonds_angstrom": {"Ga7–O84": 3.1, "In31–O117": 3.16}}], "r²SCAN": [{"eV_higher": 0.15, "net_spin_moment_mu_B": 1, "new_bonds_angstrom": {"Ga7–O117": 1.94, "O84–Al271": 1.83, "O115–Al271": 1.98, "O138–Al271": 1.86, "O260–Al271": 1.88, "O264–Al271": 1.81}, "broken_bonds_angstrom": {"Ga7–O84": 3.18, "In31–O117": 3.01}}]}}, {"charge": "0", "formation_energy_eV": {"HSE06": -3.55, "HISS": -3.63, "r²SCAN": -3.29}, "in_HSE06": {"net_spin_moment_mu_B": 0, "atoms": [{"atom": "Al271", "bonds_angstrom": {"O264": 1.815, "O138": 1.82, "O84": 1.882, "O260": 1.914, "O115": 2.03}, "iao_charge": 1.24}], "new_bonds_angstrom": {"O84–Al271": 1.88, "O115–Al271": 2.03, "O134–Al171": 2.16, "O138–Al271": 1.82, "O260–Al271": 1.91, "O264–Al271": 1.81}, "largest_move_of_a_host_atom_angstrom": {"within 5 Å": 0.51, "beyond": 0.14}, "included_correction_for_periodic_images_eV": 0.0, "near_atoms_angstrom": {"Al271": [0.0, 0.0, 0.0], "O264": [-0.49, 1.75, 0.04], "O138": [-0.87, -0.21, -1.59], "O84": [1.49, -0.66, -0.94], "O260": [-1.31, -0.76, 1.16], "O115": [1.02, 0.03, 1.75], "Al157": [-0.44, -0.17, 2.75], "Zn44": [-1.4, 1.68, -1.8], "O62": [0.3, -2.81, 0.71], "O225": [2.55, 1.63, 0.19], "Zn59": [0.69, -1.83, -2.37], "Al178": [-0.76, 2.55, 1.56], "Ga7": [2.83, 0.59, -1.31], "Al146": [2.76, 0.56, 1.59], "Al192": [-1.23, -2.58, 1.71], "O262": [-1.47, 1.39, 2.68], "Al182": [1.97, -2.43, 1.31]}}, "change of HSE06's formation energy in a cell of twice the area, eV": -0.02, "higher_forms_without_the_electronic_search": {"r²SCAN": [{"eV_higher": 0.07, "net_spin_moment_mu_B": 0, "new_bonds_angstrom": {"Ga7–O117": 1.95, "Zn59–O138": 2.21, "O84–Al182": 1.88, "O84–Al271": 1.81, "O115–Al271": 2.05, "O134–Al171": 2.15, "O138–Al271": 1.86, "O260–Al271": 1.9, "O264–Al271": 1.84}, "broken_bonds_angstrom": {"Ga7–O84": 3.74, "In31–O117": 2.92}}, {"eV_higher": 0.77, "net_spin_moment_mu_B": 0, "new_bonds_angstrom": {"Ga11–O264": 2.07, "O62–Al271": 2.06, "O84–Al271": 1.86, "O115–Al271": 1.94, "O138–Al271": 1.76, "O260–Al271": 1.9}}, {"eV_higher": 1.22, "net_spin_moment_mu_B": 0, "new_bonds_angstrom": {"Zn44–O104": 2.12, "O115–Al182": 2.0, "O134–Al171": 2.08, "O138–Al271": 1.75, "O260–Al271": 1.76, "O264–Al271": 1.72, "O268–Al271": 1.88}, "broken_bonds_angstrom": {"Zn44–O264": 2.37}}]}}], "to_add_to_HSE06's_formation_energies_eV": {"with Al from amorphous Al₂O₃ that is in equilibrium with the element O": 7.49}, "charges_tried_and_not_held": {"HSE06": {"−1": "an electron lay in the stack's own empty states, wholly or in part"}, "r²SCAN": {"−1": "an electron lay in the stack's own empty states, wholly or in part"}}, "agreement_of_the_functionals": {"formation_energies_of_one_sign": "3 of 3"}, "levels_in_a_second_code_eV": {"about": "Single points in VASP 6.6.1, at 600 eV in r²SCAN and 450 eV in HSE06, on the same structures, in the lowest of the spins tried and with no test of where the charge lies, with the same correction, and lined up with our DFT code's band edges by the middle of the clean cell's gap.", "r²SCAN": {"+2/+1": 0.03, "+2/0": 0.03, "+1/0": 0.03}}, "run_times": ["r²SCAN relaxation in our DFT code, 19 runs (270 atoms): 64 to 635 s each on 16 vCPUs (AMD EPYC, Intel Xeon).", "search of the defect's forms with the learned potential PET-MAD, 2 runs (270 atoms): 393 to 499 s each on 16 vCPUs (AMD EPYC).", "r²SCAN single point with a search for lower states in our DFT code, 4 runs (270 atoms): 129 to 296 s each on 16 vCPUs (AMD EPYC, Intel Xeon).", "r²SCAN rough single points on the proposed forms in our DFT code, 3 runs (270 atoms): 81 to 315 s each on 16 vCPUs (Intel Xeon).", "relaxations with a learned potential, and not DFT, 4 runs (270 atoms): 8 to 19 s each on one shared H100.", "HSE06 relaxation in our DFT code, 8 runs (270 to 540 atoms): 17 to 42 s each on one H200.", "HSE06 single point with a search for lower states in our DFT code, 2 runs (270 atoms): 598 to 735 s each on 32 vCPUs (AMD EPYC).", "HSE06 single point with a search for lower states in our DFT code, 3 runs (270 atoms): 34 to 42 s each on one H200.", "HISS single point with a search for lower states in our DFT code, 3 runs (270 atoms): 50 to 56 s each on one H200.", "HISS single point with a search for lower states in our DFT code (270 atoms): 909 s on 32 vCPUs (Intel Xeon).", "TASK single point with a search for lower states in our DFT code, 4 runs (270 atoms): 136 to 638 s each on 16 vCPUs (AMD EPYC, Intel Xeon).", "HSE06 relaxation in our DFT code, 3 runs (540 atoms): 1,049 to 3,353 s each on 60 vCPUs (AMD EPYC)."]}